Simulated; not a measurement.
{"formula": "Cr2NiRh", "space_group": "Pmmn", "property": "orbital make-up of the electronic states", "method": {"name": "r²SCAN, with Löwdin's projections of the states", "program": "our DFT code", "known_error": "In our tests on 61 crystals, our DFT code and VASP agreed within 0.05 eV on a centre and 1 point on a share nine times in ten, but another choice of orbitals often changes a share by 10 to 60% of itself, and typically moves a centre by 0.1 eV, or by 0.3 for an early metal's d and 0.7 for a metal's p."}, "notes": ["Our DFT code projects the states on free atoms' orbitals, made orthogonal by Löwdin's method, and our own script averages over energy, so counts and shares are approximate.", "A shell's centre is the mean energy of the middle 80% of its filled states, over all its element's atoms, and its marks are the means around their 10% and 90% points. Its count includes its share of the bonds, so a formally empty shell has one too.", "Energies are from the Fermi level, and states are counted down to −12 eV, or −17 for Cr 3d. A shell may have gaps between its marks, so its centre is a mean and needn't be a level. Weight in a distant band can pull a mark far out, and the centre too.", "Densities of states are of both spins, and are converged to about 5%, except beside narrow peaks and in dips. Those at the Fermi level are averaged over about 0.1 eV, so beside a steep edge they take in its tail.", "The rest of the states lies in shells that aren't named, such as most elements' outer s, or in no orbital, as between the atoms. Most metals' empty p shells aren't projected on, so their neighbours' counts and shares take in part of that weight.", "The remaining notes are on the crystal's structure and ground state.", "r²SCAN puts the magnetic metals Cr, Fe and Co too low in energy beside many of their compounds, so one that has been made can seem unstable, most of all where that element is among its competing phases.", "r²SCAN can give a metal moments that are too large, or that the real one lacks, and can choose the wrong order.", "r²SCAN's large moments on Cr made several metals' volumes over 5% too large in our tests."], "structure": {"origin_choice": 2, "cell": {"a": 4.208, "b": 5.223, "c": 4.609}, "sites": [["Cr", "4e", 0.25, 0.0006, 0.1713], ["Ni", "2a", 0.25, 0.25, 0.6715], ["Rh", "2b", 0.25, 0.75, 0.6605]], "relaxed_in": "r²SCAN", "starting_structure": "a calculated one from the Alexandria database"}, "values": {"filled_shells": {"Cr 3d": {"electrons_per_atom": 5.0, "centre_eV": -2.16, "lower_mark_eV": -4.4, "upper_mark_eV": -0.6}, "Ni 3d": {"electrons_per_atom": 8.8, "centre_eV": -2.11, "lower_mark_eV": -3.9, "upper_mark_eV": -0.9}, "Rh 4d": {"electrons_per_atom": 8.3, "centre_eV": -3.17, "lower_mark_eV": -4.8, "upper_mark_eV": -1.0}}, "states_at_the_fermi_level_per_eV_per_atom": 0.83, "mean_states_per_eV_per_atom_in_ranges_from_the_fermi_level": {"−1.5 to 0 eV": 1.4, "−0.3 to 0 eV": 0.73, "0 to 0.3 eV": 0.91, "0 to 1.5 eV": 0.62}, "shares_at_the_fermi_level_percent": {"Cr 3d": 47, "Ni 3d": 21, "Rh 4d": 18, "the rest": 14}, "states_at_the_fermi_level_per_eV_per_atom_of_its_element": {"Cr 3d": 0.77, "Ni 3d": 0.68, "Rh 4d": 0.61}}, "ground_state": {"method": "r²SCAN", "program": "our DFT code", "energy_above_hull_meV_per_atom": 16, "magnetic_order": "antiferromagnetic"}, "notes_on_the_results": {"notes": ["Within 1.5 eV of the Fermi level the density of states, per eV and atom and averaged over about 0.1 eV, is highest (2.10) at −1.20 eV. It stays above half of that from −2.63 to −0.58 eV, which reaches beyond those 1.5 eV. Within 1.5 eV of the Fermi level it is lowest (0.082) at +0.95 eV."]}, "run_times": {"this_property": ["Our DFT code, r²SCAN single point with density of states (16 atoms, 252 k-points, 1,456-point k-mesh for the density of states, spin-polarised): 57 s on 16 vCPUs (AMD EPYC)."]}}